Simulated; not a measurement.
{"formula": "ScNb5Ru6", "space_group": "P2/m", "property": "plasma frequency and Fermi velocity", "method": {"name": "r²SCAN", "program": "The DFT code and BoltzTraP2 26.3.1", "known_error": "In our tests on 28 metals, its plasma frequencies missed the measured ones by 13% in the median and were mostly too high, most of all in the magnets Fe and FeSn, at 1.7 and 2.6 times the measured."}, "notes": ["BoltzTraP2 interpolated the bands from 6322 irreducible k-points. The sums over the Fermi surface are at 300 K, without spin–orbit coupling. The plasma frequency is Drude's, unscreened. All electrons are taken to have one mean free path λ, which isn't calculated. Correlations that make electrons heavier are left out."], "structure": {"cell": {"a": 4.483, "b": 6.187, "c": 7.08, "beta": 105.15}, "sites": [["Sc", "1a", 0, 0, 0], ["Nb", "1b", 0, 0.5, 0], ["Nb", "2m", 0.3511, 0, 0.6605], ["Nb", "2n", 0.3486, 0.5, 0.6567], ["Ru", "2j", 0.5, 0.2537, 0], ["Ru", "4o", 0.1363, 0.251, 0.3201]], "relaxed_in": "r²SCAN", "starting_structure": "a calculated one from the Alexandria database"}, "values": {"plasma_frequency_eV": 4.46, "rms_fermi_velocity_1e5_m_per_s": 3.91, "resistivity_times_mean_free_path_1e-16_ohm_m2": 10.6, "lowest_plasma_frequency_eV": 3.82, "highest_plasma_frequency_eV": 4.96, "resistivity_times_mean_free_path_along_best_axis_1e-16_ohm_m2": 8.22, "resistivity_times_mean_free_path_along_worst_axis_1e-16_ohm_m2": 14.6}, "ground_state": {"method": "r²SCAN", "program": "dft", "energy_above_hull_meV_per_atom": 51, "magnetic_order": "none"}, "notes_on_the_results": {"notes": ["The plasma frequency is 4.96 eV at 5° from the normal to the bc plane, 4.53 along b and 3.82 at 5° from c, with a root mean square of 4.46. On their own k-mesh, these sums have 0.79 states per eV and atom at the Fermi level.", "The resistivity times λ is 8.22 × 10⁻¹⁶ Ω m² at 2° from the normal to the bc plane, 10.7 along b and 14.6 at 2° from c, with a harmonic mean of 10.6."]}, "run_times": {"this_property": ["r²SCAN single point with band energies, 17 runs (12 atoms, 270 k-points): from 13 s (bands at 320 k-points) to 90 s (bands at 752 k-points) on 16 vCPUs, summing to 8.8 min.", "BoltzTraP2, band interpolation and Boltzmann transport, 4 runs (12 atoms, 8 bands): from 4 s (123 irreducible k-points) to 28 s (2,256 irreducible k-points) on 4 vCPUs (AMD EPYC), summing to 43 s.", "BoltzTraP2, band interpolation and Boltzmann transport (12 atoms, 8 bands, 6,322 irreducible k-points): 2.8 min on 32 vCPUs (AMD EPYC).", "Together these used 3.9 vCPU-hours."]}}